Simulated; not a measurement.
{"property": "core-level binding energies and their shifts (XPS)", "surface": "bare CoSi₂(111), ending in a Si–Co–Si trilayer", "species": "InCl3 (indium trichloride), adsorbed whole. Its In is bonded to 1 Co and 1 Si of the surface; 2 of its Cl are each bonded to 1 Si of the surface.", "structure_from": "r²SCAN+rVV10 in our DFT code relaxed it, after a search with a learned potential. It's the lowest structure found in which the adsorbate stays whole, but the search also met a lower product of a reaction. In that functional it lies at -2.68 eV from the clean slab and the free adsorbate.", "series": ["Core levels after adsorption of the compounds MCl3 on bare CoSi₂(111), ending in a Si–Co–Si trilayer, changing the central atom M", "Core levels after adsorption of InCl3 on bare silicides and aluminides, changing the compound"], "slab": "The slab was cut from the bulk crystal, with 3 Si–Co–Si trilayers. The lowest is held at the bulk's places. Here its cell has 54 Si, 27 Co, In and 3 Cl in all, on 1.10 nm², which makes 0.91 of the added species per nm².", "definition": "A binding energy is the energy that takes one electron out of that atom's core shell, with the other electrons relaxed and the nuclei held, as in the main line of an X-ray photoelectron spectrum (XPS). It counts from the Fermi level. For a shift from a gas, the clean face's work function is added. A shift is this line less the other, so that a positive one is a higher binding energy. Its initial-state part is the change in the depth of the shell's Kohn–Sham level without a hole, and its final-state part is the rest, which is negative where the hole is better screened. Satellites, multiplets and vibrations are left out.", "method": "Plane-wave PAW DFT in VASP 6.6.1, in r²SCAN, RPBE and PBEsol, all on that one structure, with a cutoff of 450 eV, real-space projectors, Gaussian smearing of 0.15 eV, a shifted 3×3 mesh, and the Coulomb kernel cut off across the vacuum. The PAW files are Si_GW, Co, In_d and Cl_GW. Each energy is the difference of two self-consistent total energies, with and without the hole (ΔSCF). The hole is spherical and has no spin, and the rest of the core is frozen. The runs have no spin. The electron goes to the Fermi level. Our own classical correction, for a charge and its mirror image with the calculated dipole, takes out the repulsion of the hole's periodic images. Charges are Bader's, from critic2, and count the hole's own. They're only a rough guide to a shift, since a hole makes its atom's basin swell, and the border between two atoms of one element moves easily. So a species' gain of Bader electrons overstates what the hole draws from the slab, most of all where its atom is bonded to the surface. A bond here is a distance within about 0.4 Å of the sum of two covalent radii.", "scale": "The calculation gives only differences, so each functional is made to match one measured line of each element, which no shift depends on: In 3d5/2 at 443.9 eV from the Fermi level in indium (as given by the X-Ray Data Booklet); Cl 2p3/2 at 207.39 eV in HCl gas (as given by Beach, 1985); Co 2p3/2 at 778.06 eV from the Fermi level in CoTe₂ (as given by Shelke et al., 2025); Si 2p3/2 at 107.1 eV in SiH4 gas (our estimate from the 107.3 eV that Ozaki et al., 2016 give for Si 2p, which we take for the doublet's centre).", "known_errors": "Our lab check was on faces of metals, clean and with atoms or small molecules. r²SCAN missed 19 measured shifts of the substrate's own top atoms by 0.07 eV on average, or 20% of their mean size (RPBE by 0.06 eV and PBEsol by 0.06 eV), and by 0.1 at most, and had the right sign in 15 of the 15 of 0.2 eV or more. It missed 34 binding energies by 0.20 eV on average, or 0.05% (RPBE by 0.26 eV and PBEsol by 0.27 eV), and by 0.7 at most. In a change of those from one species or surface to another it missed by 0.29 eV, or 23% of the changes' mean size. That met our own marks. It had no case like this one, with such a species on this sort of substrate, so these values' errors may be larger. The scale of In and Co is set in a metallic crystal, and carries over to other materials less well. On such scales r²SCAN's binding energies of gases were off from measurements by -0.1 to +0.1 eV for Sn, -1.2 to -0.3 eV for Ti, -1.1 to -0.3 eV for Cr, +0.3 to +0.4 eV for Fe and +0.2 to +0.9 eV for Co (at most 0.3%), and no other element was tested. A distance between such a line and another element's has that error too, and shifts between like compounds should be surer. On the molecules by which we chose the PAW files, r²SCAN's shifts differed on average from those of all-electron PySCF, whose whole core relaxes, by 0.04 eV for In (2%; 3 molecules; 0.08 eV in the final-state part alone), 0.09 eV for Cl (3%; 7 molecules; 0.03 eV in the final-state part alone), 0.04 eV for Co (5%; 2 molecules; 0.17 eV in the final-state part alone) and 0.18 eV for Si (7%; 6 molecules; 0.11 eV in the final-state part alone). In tests on Al, Cu or Ru, a line moved by 0.02 eV on average and 0.07 at most with the holes twice as far apart, at the same coverage (6 holes, in PBEsol); by 0.01 eV on average and 0.02 at most with a finer k-mesh (6 holes, in PBEsol); by 0.04 eV on average and 0.14 at most with a cutoff of 600 eV and exact projectors (6 holes, in r²SCAN). At the top of a tall species the holes' distance moved one by 0.11 eV. No thicker slab of a metal was tested. No shift of a surface species from a free molecule was checked against measurements, and such a one also has the error of the face's vacuum level. The lines are for this coverage, and include the field of the species in the other cells. In three PBEsol tests outside metals, a quarter of the coverage moved a line by 0.14 to 0.37 eV, or 14 to 27% of the species' change to the vacuum level. A line also depends on its structure: bonds 0.02 Å shorter moved one molecule's Hf 4f by 0.22 eV.", "substrate": {"about": "Its own lines are of a hole in a supercell of 81 atoms of the bulk crystal, at the slab's calculated lattice. The scales' crystals have lattices of their own, so even a pure metal's line can differ a little from the one that sets its scale.", "binding_energy_eV": {"Co 2p3/2": {"r²SCAN": 778.54, "RPBE": 778.61, "PBEsol": 778.59}, "Si 2p3/2": {"r²SCAN": 99.39, "RPBE": 99.5, "PBEsol": 99.58}}, "clean_face's_work_function_eV": {"r²SCAN": 5.29, "RPBE": 5.06, "PBEsol": 5.2}, "work_function_with_the_species_in_r²SCAN_eV": 5.57}, "lines": [{"line": "In 3d5/2", "atom": "In1", "which_is": "In in InCl3, bonded to 3 Cl, and to Co and Si of the surface", "atoms_like_it_with_itself": 1, "bond_lengths_ang": {"Cl": [2.31, 2.7, 2.7], "surface Co": [2.51], "surface Si": [2.8]}, "height_over_the_clean_face's_outermost_heavy_atom_ang": 2.0, "binding_energy_eV": {"r²SCAN": 444.7, "RPBE": 444.62, "PBEsol": 444.6}, "shifts": [{"from": "free InCl3's In bonded to 3 Cl", "eV": {"r²SCAN": -3.3, "RPBE": -3.38, "PBEsol": -3.35}, "initial-state_part_in_r²SCAN_eV": -0.51, "final-state_part_in_r²SCAN_eV": -2.79}], "in_r²SCAN": {"bader_charge_without_and_with_the_hole_e": [1.14, 1.29], "species'_gain_of_bader_electrons_with_the_hole": 0.81, "correction_for_the_hole's_images_already_included_eV": -0.01}}, {"line": "Cl 2p3/2", "atom": "Cl2", "which_is": "Cl in InCl3, bonded to In, and to Si of the surface", "atoms_like_it_with_itself": 2, "bond_lengths_ang": {"In": [2.7], "surface Si": [2.22]}, "height_over_the_clean_face's_outermost_heavy_atom_ang": 2.2, "binding_energy_eV": {"r²SCAN": 198.6, "RPBE": 198.62, "PBEsol": 198.64}, "shifts": [{"from": "free InCl3's Cl bonded to In", "eV": {"r²SCAN": -2.03, "RPBE": -2.16, "PBEsol": -2.11}, "initial-state_part_in_r²SCAN_eV": 0.61, "final-state_part_in_r²SCAN_eV": -2.64}], "in_r²SCAN": {"bader_charge_without_and_with_the_hole_e": [-0.7, -0.07], "species'_gain_of_bader_electrons_with_the_hole": 0.48, "correction_for_the_hole's_images_already_included_eV": -0.02}}, {"line": "Cl 2p3/2", "atom": "Cl3", "which_is": "Cl in InCl3, bonded to In", "atoms_like_it_with_itself": 1, "bond_lengths_ang": {"In": [2.31]}, "height_over_the_clean_face's_outermost_heavy_atom_ang": 4.1, "doubt": "The hole draws much of an electron from the slab, although it lies over 4 Å above the surface. That state may be weak in a spectrum, whose main line would then lie higher.", "binding_energy_eV": {"r²SCAN": 198.23, "RPBE": 198.28, "PBEsol": 198.27}, "shifts": [{"from": "free InCl3's Cl bonded to In", "eV": {"r²SCAN": -2.4, "RPBE": -2.5, "PBEsol": -2.49}, "initial-state_part_in_r²SCAN_eV": -0.53, "final-state_part_in_r²SCAN_eV": -1.87}], "in_r²SCAN": {"bader_charge_without_and_with_the_hole_e": [-0.55, 0.06], "species'_gain_of_bader_electrons_with_the_hole": 0.63, "correction_for_the_hole's_images_already_included_eV": -0.17}}, {"line": "Co 2p3/2", "atom": "Co4", "which_is": "surface Co bonded to 7 Si, and to In of the species", "atoms_like_it_with_itself": 1, "bond_lengths_ang": {"Si": "2.29 to 2.37", "species In": [2.51]}, "height_over_the_clean_face's_outermost_heavy_atom_ang": -0.5, "binding_energy_eV": {"r²SCAN": 778.54, "RPBE": 778.58, "PBEsol": 778.58}, "shifts": [{"from": "the substrate's own line", "eV": {"r²SCAN": 0.0, "RPBE": -0.02, "PBEsol": -0.02}, "initial-state_part_in_r²SCAN_eV": 0.09, "final-state_part_in_r²SCAN_eV": -0.09}], "in_r²SCAN": {"bader_charge_without_and_with_the_hole_e": [-1.08, -0.8], "correction_for_the_hole's_images_already_included_eV": 0.0}}, {"line": "Si 2p3/2", "atom": "Si5", "which_is": "surface Si bonded to 3 Co and 2 Si, and to Cl of the species", "atoms_like_it_with_itself": 2, "bond_lengths_ang": {"Co": [2.26, 2.28, 2.29], "Si": [2.55, 2.56], "species Cl": [2.22]}, "height_over_the_clean_face's_outermost_heavy_atom_ang": 0.0, "binding_energy_eV": {"r²SCAN": 99.68, "RPBE": 99.75, "PBEsol": 99.84}, "shifts": [{"from": "the substrate's own line", "eV": {"r²SCAN": 0.29, "RPBE": 0.25, "PBEsol": 0.26}, "initial-state_part_in_r²SCAN_eV": 0.33, "final-state_part_in_r²SCAN_eV": -0.04}], "in_r²SCAN": {"bader_charge_without_and_with_the_hole_e": [0.88, -0.06], "correction_for_the_hole's_images_already_included_eV": 0.0}}, {"line": "Si 2p3/2", "atom": "Si6", "which_is": "surface Si bonded to 3 Co and 3 Si, and to In of the species", "atoms_like_it_with_itself": 1, "bond_lengths_ang": {"Co": [2.22, 2.22, 2.29], "Si": [2.55, 2.61, 2.61], "species In": [2.8]}, "height_over_the_clean_face's_outermost_heavy_atom_ang": 0.0, "binding_energy_eV": {"r²SCAN": 98.77, "RPBE": 98.89, "PBEsol": 99.03}, "shifts": [{"from": "the substrate's own line", "eV": {"r²SCAN": -0.62, "RPBE": -0.61, "PBEsol": -0.55}, "initial-state_part_in_r²SCAN_eV": -0.38, "final-state_part_in_r²SCAN_eV": -0.24}], "in_r²SCAN": {"bader_charge_without_and_with_the_hole_e": [0.43, -0.47], "correction_for_the_hole's_images_already_included_eV": 0.0}}], "agreement_of_the_functionals": {"shifts_whose_sign_they_agree_on": 5, "shifts_whose_sign_they_disagree_on": 0, "other_shifts_within_0.1_eV_of_zero_in_one_or_more": 1, "their_mean_span": "0.07 eV, or 5% of the shifts' mean size"}, "clean_face's_top_atoms'_binding_energies_in_r²SCAN_eV": ["Si bonded to 3 Co and 3 Si, 0.0 Å deep: 98.54", "Co bonded to 7 Si, 0.7 Å deep: 778.24", "Si bonded to 4 Co and 3 Si, 1.4 Å deep: 99.23", "Si bonded to 4 Co, 2.9 Å deep: 99.33"], "structure": {"about": "In Å, with z along the outward normal. The atoms with lines are numbered, and the rest of the species and the slab's nearest atoms follow.", "cell_ang": [[11.259, 0.0, 0.0], [-5.629, 9.75, 0.0], [0.0, 0.0, 22.0]], "atoms": ["In1 0.00 0.00 0.00", "Cl2 -2.53 -0.93 0.21", "Cl3 0.66 -0.38 2.18", "Co4 -0.22 0.13 -2.49", "Si5 -0.23 2.36 -1.98", "Si6 1.71 -0.99 -1.98", "Cl -0.45 2.66 0.21", "Co 1.64 -3.12 -2.61", "Co 3.52 0.14 -2.61", "Si -2.16 -0.98 -1.98", "Co 1.65 3.37 -2.70", "Co -2.12 3.39 -2.75", "Si -2.08 1.20 -3.33", "Si -0.21 -2.02 -3.40", "Si 1.65 1.20 -3.40", "Si -0.24 0.14 -4.86", "Si 3.53 -2.04 -3.43", "Si -0.22 4.48 -3.40", "Co -4.00 0.14 -2.75"]}, "run_times": ["the ground state of a slab in VASP, in PBEsol and then RPBE and then r²SCAN (85 atoms): 1,183 s on 16 vCPUs (AMD EPYC).", "a core hole of a slab in VASP, in PBEsol and then RPBE and then r²SCAN, 6 runs (85 atoms): 1,633 to 2,698 s each on 16 vCPUs (AMD EPYC)."]}